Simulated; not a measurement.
{"formula": "CdMnPtO6", "space_group": "P-31c", "property": "relaxed structure and formation energy", "method": {"name": "r²SCAN", "program": "our DFT code", "known_error": "On oxides and halides in our tests, it missed measured formation enthalpies by 0.07 eV per atom and volumes by 1% on average. Its competing phases and elements may have used any of our builds. Put on one zero, their energies agreed within 0.13 meV per atom in nine of ten, but about one magnetic run in fifty ended in another state."}, "notes": ["A learned potential took the relaxation's first steps, and DFT finished it. No distortion of lower symmetry was looked for, except any that an order of spins or orbitals brings, so the crystal may be unstable against one.", "The values with spin–orbit coupling rest on a further run, with no atom moved and the spins started along c. All the others leave it out. In our tests on six compounds, our DFT code and VASP differed by 0.01 eV per atom on average in the coupling's effect on the formation energy.", "The hull is built from a list of measured and predicted phases of these elements, in the same method. Most of those were relaxed by a learned potential and then loosely by DFT, which in a few left the potential's cell as it was.", "In our tests the cohesive energies of 22 transition metals missed by 0.4 eV per atom on average, and a compound carries its elements' errors in proportion.", "The states at the Fermi level are averaged over about 0.1 eV.", "Our list of phases has no other structure of this formula, so none was compared.", "Without a U, r²SCAN can turn an insulating oxide or halide with moments into a metal.", "The magnetic orders were compared without spin–orbit coupling, which is strong on Pt, and can change which is lowest.", "r²SCAN can give a metal moments that are too large, or that the real one lacks, and can choose the wrong order."], "caution": "Some of these results are doubtful; see the notes after them.", "values": {"formation_energy_eV_per_atom": -1.092, "energy_above_hull_meV_per_atom": 119, "cohesive_energy_eV_per_atom": 4.1, "band_gap_eV": 0.0, "states_at_fermi_level_per_eV_per_atom": 0.32, "unenhanced_sommerfeld_coefficient_mJ_per_K2_per_mol_of_atoms": 0.75, "density_g_per_cm3": 7.27, "volume_Å3_per_atom": 11.63, "magnetic_order": "ferrimagnetic", "kind_of_order_is_decided_in_this_method": false, "net_moment_μB_per_formula_unit": 1.0, "formation_energy_with_spin_orbit_eV_per_atom": -1.107, "band_gap_with_spin_orbit_eV": 0.0, "states_at_fermi_level_with_spin_orbit_per_eV_per_atom": 0.41, "dimensions_of_bonding": 3, "is_polar": false, "nearest_neighbours_Å": {"Mn–O": 1.88, "Pt–O": 1.95, "Cd–O": 2.28}, "neighbours": {"Cd": "6 O at 2.28 Å [CdO₆ octahedron]", "Mn": "6 O at 1.88 Å [MnO₆ octahedron, angles 82 to 93°]", "Pt": "6 O at 1.95 Å [PtO₆ octahedron, angles 79 to 94°]", "O": "1 Mn at 1.88 Å, 1 Pt at 1.95 Å (Mn–O–Pt 99°) and 1 Cd at 2.28 Å"}, "shortest_distances_of_other_pairs_Å": {"Mn–Pt": 2.92, "Cd–Mn": 3.76, "Cd–Pt": 3.76}, "lowest_mixture_of_other_formulas": [{"formula": "Cd2Mn3O8", "space_group": "C2/m", "share_of_atoms": 0.481, "formation_energy_eV_per_atom": -1.849, "structure_is_from": "the Materials Project"}, {"formula": "Cd2Pt3O8", "space_group": "R-3m", "share_of_atoms": 0.241, "formation_energy_eV_per_atom": -0.889, "structure_is_by_analogy": true}, {"formula": "PtO2", "space_group": "Pnnm", "share_of_atoms": 0.167, "formation_energy_eV_per_atom": -0.625, "structure_is_from": "the Materials Project"}, {"formula": "O2", "space_group": "C2/m", "share_of_atoms": 0.111, "formation_energy_eV_per_atom": -0.028, "structure_is_from": "the Materials Project"}], "energy_above_that_mixture_meV_per_atom": 119}, "structure": {"cell": {"a": 5.059, "c": 9.448}, "sites": [["Cd", "2b", 0, 0, 0], ["Mn", "2c", "1/3", "2/3", 0.25], ["Pt", "2d", "2/3", "1/3", 0.25], ["O", "12i", 0.0109, 0.3727, 0.14]], "relaxed_in": "r²SCAN", "before_relaxation": {"source": "a calculated one from the Alexandria database", "space_group": "P-31c", "cell": {"a": 5.154, "c": 9.631}, "sites": [["Cd", "2b", 0, 0, 0], ["Mn", "2c", "1/3", "2/3", 0.25], ["Pt", "2d", "2/3", "1/3", 0.25], ["O", "12i", 0.008, 0.3702, 0.1398]]}}, "notes_on_the_results": {"notes": ["Through its 6 O, Cd shares corners with 6 Mn and 6 Pt. Through its 6 O, Mn shares edges with 3 Pt, and corners with 6 Cd. Through its 6 O, Pt shares edges with 3 Mn, and corners with 6 Cd.", "The formation energy is relative to hcp Cd, antiferromagnetic δ-Mn (lower in r²SCAN than its usual form), fcc Pt and O₂ molecules.", "The magnetic order is undecided, since the lowest states are too close to rank with confidence.", "The Mn and Pt ions lie on a symmetry axis and, by a rough count from the net moment, may have their d level partly filled, and no run started from a Jahn–Teller distortion that alternates from ion to ion. So r²SCAN could have missed a gap that needs such a distortion, or an order of the orbitals or charges."]}, "run_times": {"relaxation_and_ground_state": ["The learned potential PET-OMat, first guess at the structure, which DFT may not use (18 atoms): 7 s on 4 vCPUs (Intel Xeon).", "Our DFT code, r²SCAN single point, 8 runs (18 atoms): from 10 s (108 k-points, light settings) to 31 s (108 k-points, spin-polarised, light settings) on 4 vCPUs (Intel Xeon), summing to 2.7 min.", "Our DFT code, r²SCAN single point, 18 runs (spin-polarised): from 9 s (18 atoms, 108 k-points, light settings) to 50 s (36 atoms, 96 k-points, light settings) on 16 vCPUs (Intel Xeon), summing to 6.9 min.", "Our DFT code, r²SCAN relaxation, 9 runs: from 10 s (18 atoms, 108 k-points, 6 steps) to 3.0 min (36 atoms, 100 k-points, spin-polarised, 6 steps) on 16 vCPUs (Intel Xeon), summing to 7.7 min.", "Our DFT code, r²SCAN single point with band energies, 3 runs (18 atoms, 600 k-points, spin-polarised): from 23 s (bands at 45 k-points) to 40 s (bands at 144 k-points) on 16 vCPUs (Intel Xeon), summing to 1.7 min.", "Our DFT code, r²SCAN single point with density of states (18 atoms, 108 k-points, 864-point k-mesh for the density of states, spin-polarised): 22 s on 16 vCPUs (Intel Xeon).", "Our DFT code, r²SCAN+SOC single point with density of states (18 atoms, 108 k-points, 864-point k-mesh for the density of states): 59 s on 16 vCPUs (Intel Xeon).", "Together these used 4.9 vCPU-hours."]}}